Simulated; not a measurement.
{"formula": "Ti2RuZn", "space_group": "P4/mmm", "property": "plasma frequency and Fermi velocity", "method": {"name": "r²SCAN", "program": "The DFT code and BoltzTraP2 26.3.1", "known_error": "In our tests on 28 metals, its plasma frequencies missed the measured ones by 13% in the median and were mostly too high, most of all in the magnets Fe and FeSn, at 1.7 and 2.6 times the measured."}, "notes": ["BoltzTraP2 interpolated the bands from 315 irreducible k-points. The sums over the Fermi surface are at 300 K, without spin–orbit coupling. The plasma frequency is Drude's, unscreened. All electrons are taken to have one mean free path λ, which isn't calculated. Correlations that make electrons heavier are left out."], "values": {"plasma_frequency_eV": 3.33, "rms_fermi_velocity_1e5_m_per_s": 4.43, "resistivity_times_mean_free_path_1e-16_ohm_m2": 21.7, "lowest_plasma_frequency_eV": 3.07, "highest_plasma_frequency_eV": 3.81, "resistivity_times_mean_free_path_along_best_axis_1e-16_ohm_m2": 19.2, "resistivity_times_mean_free_path_along_worst_axis_1e-16_ohm_m2": 23.2}, "structure": {"cell": {"a": 4.378, "c": 3.091}, "sites": [["Ti", "2e", 0, 0.5, 0.5], ["Ru", "1a", 0, 0, 0], ["Zn", "1c", 0.5, 0.5, 0]], "relaxed_in": "r²SCAN", "starting_structure": "a calculated one from the Alexandria database"}, "ground_state": {"method": "r²SCAN", "program": "dft", "energy_above_hull_meV_per_atom": 71, "magnetic_order": "none"}, "notes_on_the_results": {"notes": ["The plasma frequency is 3.07 eV in the ab plane and 3.81 along c, with a root mean square of 3.33. On their own k-mesh, these sums have 0.32 states per eV and atom at the Fermi level.", "The resistivity times λ is 23.2 × 10⁻¹⁶ Ω m² in the ab plane and 19.2 along c, with a harmonic mean of 21.7."]}, "run_times": {"this_property": ["r²SCAN single point with band energies, 3 runs (4 atoms, 784 k-points): from 10 s (bands at 315 k-points) to 14 s (bands at 135 k-points) on 4 vCPUs (Intel Xeon), summing to 36 s.", "BoltzTraP2, band interpolation and Boltzmann transport, 2 runs (4 atoms, 6 bands): 6 s (135 irreducible k-points) and 7 s (315 irreducible k-points) on 4 vCPUs (AMD EPYC).", "Together these used 3.3 vCPU-minutes."]}}